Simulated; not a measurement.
{"formula": "BaCuIrO5", "space_group": "C2/c", "property": "magnetic ordering temperature, exchange couplings and magnons", "method": {"name": "r²SCAN linear response, with a classical Monte Carlo", "program": "The DFT code and UppASD 6.0.2", "known_error": "On insulators it came within a fifth of the measured ordering temperature for 10 of 16 in our first test, but within a quarter for only 3 of 11 in a second, where it gave 0.5 to 5 times the measured one."}, "notes": ["These values belong to the calculated collinear order, which may well not be the real one, and another order would have others.", "The spins are turned slightly, with all the electrons free to relax, and the energy is mapped on E = −Σ J e·e over pairs of unit vectors, so a positive J favours parallel spins.", "The response is on a k-mesh of 224 points, with 332 empty bands and a smearing of 0.1 eV.", "The response leaves out the U with which the crystal was relaxed.", "The Curie–Weiss temperature is much rougher than an ordering temperature, and can have the wrong sign where couplings compete.", "An element's sites are numbered as they come in the structure.", "The values leave out spin–orbit coupling.", "The remaining notes are on the crystal's structure and ground state.", "The magnetic orders were compared without spin–orbit coupling, which is strong on Ir, and can change which is lowest.", "r²SCAN+U can choose the wrong magnetic order, or give one to a crystal that really has none.", "Where Cu is beyond divalent, the gap and the moments can be false: r²SCAN with a U gave both to LaCuO₃, whose films are paramagnetic metals (Wang et al., arXiv:2504.07369, 2025)."], "caution": "Some of these results are doubtful; see the notes after them.", "structure": {"cell": {"a": 6.467, "b": 9.632, "c": 7.306, "beta": 107.31}, "sites": [["Ba", "4e", 0, 0.339, 0.25], ["Cu", "4e", 0, 0.6868, 0.25], ["Ir", "4a", 0, 0, 0], ["O", "4e", 0, 0.0651, 0.25], ["O", "8f", 0.0797, 0.1852, 0.588], ["O", "8f", 0.2008, 0.443, 0.9411]], "relaxed_in": "r²SCAN+U (U = 3 eV on Cu)", "starting_structure": "a calculated one from the Alexandria database"}, "values": {"neel_temperature_K": null}, "ground_state": {"method": "r²SCAN+U", "program": "dft", "energy_above_hull_meV_per_atom": 91, "magnetic_order": "antiferromagnetic"}, "notes_on_the_results": {"notes": ["Since this calculation closes the gap, none of the figures below is given as a value.", "In this calculation it is a metal, although the ground state has a gap, so what follows are a metal's couplings and may be far from the insulator's. Its spins are Cu 0.73 and Ir 2.25 μB, with what they induce around them. The moments on O1 (0.19 μB) and O3 (0.27 μB) count as induced, and not as spins.", "The chief couplings in meV, each with the first atom's number of such neighbours and how their spins lie: Cu–Ir −4.8 (2 at 3.53 Å, opposed), +13.4 (2 at 3.68 Å, parallel); Ir–Ir −12.7 (2 at 3.65 Å, parallel), −5.8 (2 at 5.80 Å, opposed), −0.6 (2 at 5.80 Å, opposed), −4.1 (2 at 6.41 Å, parallel); Cu–Cu −3.3 (2 at 4.27 Å, opposed). They are chosen by strength, number and nearness, and the strongest left out is Ir–Ir +4.3 (2 at 7.31 Å, parallel).", "All of one atom's couplings add up to: Cu +54.2, Ir +26.2 meV. In such a sum each counts as positive where it favours this order. The model fades them out between 7 and 14 Å, and each sum is of the faded ones, though the chief couplings are given whole. In the model, parallel spins lie 25 meV per spin above this order, with the structure held.", "Cooled in UppASD, the model ends in a spiral or canted state, 5.0 meV per spin below this order. That gain is 19.9% of the cooled state's energy. In that state the Cu–Ir pairs at 3.53 Å that are opposed in this order have a mean cosine of −0.31, and the Ir–Ir pairs at 3.65 Å that are parallel in this order have a mean cosine of −0.80.", "In a classical Monte Carlo (UppASD) the cooled state orders at 107 K, against 235 K in mean field. That state isn't the collinear order that was calculated. Couplings from small turns may not hold so far from the calculated order, so they suggest only that turning some spins would lower it. Pairs with the small moments of Cu carry 61% of the couplings. Such moments change their size as they turn, which the model leaves out, so the temperatures are rough. The Curie–Weiss temperature is −118 K.", "The remaining notes are on the crystal's structure and ground state.", "The crystal has moments on Ir, which has no U, and in our tests on such compounds so narrow a gap in r²SCAN+U was typically a seventh of HSE06's."]}, "run_times": {"this_property": ["r²SCAN single point (32 atoms, 40 k-points, spin-polarised, light settings): 41 s on 16 vCPUs (AMD EPYC).", "r²SCAN single point with exchange couplings (32 atoms, 224 k-points, spin-polarised): 2.3 h on 32 vCPUs (AMD EPYC).", "UppASD, classical Heisenberg Monte Carlo temperature scan with the model's ground state (8 spins and 808 couplings per cell, supercells of some thousands of spins): 34 s on 16 vCPUs (AMD EPYC).", "Together these used 73 vCPU-hours."]}}